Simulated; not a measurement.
{"formula": "La2NiGaO6", "space_group": "P2_1/c", "property": "dielectric response", "method": {"name": "r²SCAN+U (U = 2.4 eV on Ni) finite displacements for the vibrations and the Born charges, by forces and Berry phases, and HSE06 perturbation theory for the electronic permittivity, at 0 K, in its magnetic order", "program": "dft", "known_error": "In our tests of this method on magnetic insulators in which HSE06 gave a value, most of them with a U, the electronic permittivity was typically 5% from the measured one (12 crystals, whose mean errors reached 10%), and the static one typically 7% (15, many measured at room temperature, whose mean errors reached 21%)."}, "notes": ["Perturbation theory here doesn't take r²SCAN with spin, so the electronic permittivity is HSE06's, on the same structure.", "The indices and the reflectance, at normal incidence, hold well below the gap and above the vibrations, and the polarisability is by Clausius and Mossotti's relation. A single permittivity is a mean over directions, and the single index and the reflectance follow from the mean electronic permittivity. The principal indices are listed lowest first, and the birefringence is their spread.", "Tensors have x along a and y in the plane of a and b, and a Born tensor is that of the atom at its site's listed position, with a row for each direction of the field. An element's sites are numbered in the structure's order.", "The listed frequencies are harmonic, at Γ and transverse, with each degenerate set given once. Stability away from Γ wasn't calculated.", "The remaining notes are on the crystal's structure and ground state.", "In our tests on oxides, the gap in r²SCAN with a U missed measured ones by 0.5 eV on average, and was about as often too wide as too narrow.", "r²SCAN+U can choose the wrong magnetic order, or give one to a crystal that really has none."], "caution": "Some of these results are doubtful; see the notes after them.", "values": {"static_permittivity": 25.2, "electronic_permittivity": 5.53, "ionic_permittivity": 19.6, "refractive_index": 2.35, "principal_refractive_indices": [2.203, 2.396, 2.451], "birefringence": 0.249, "reflectance_below_the_gap": 0.163, "electronic_polarisability_Å3_per_formula_unit": 16.8, "static_permittivity_tensor": [[25.4, 0, -0.9], [0, 30.5, 0], [-0.9, 0, 19.6]], "electronic_permittivity_tensor": [[5.9, 0, -0.34], [0, 5.74, 0], [-0.34, 0, 4.96]], "born_charges_e": [{"site": "La", "mean": 4.34, "tensor": [[4.59, 0.18, -0.34], [0.18, 4.25, 0.01], [-0.16, 0.02, 4.17]]}, {"site": "Ni", "mean": 2.23, "tensor": [[2.25, 0.14, -0.4], [-0.1, 2.19, 0.04], [-0.16, 0.01, 2.25]]}, {"site": "Ga", "mean": 4.07, "tensor": [[4.8, 0.28, 0.71], [-0.24, 4.62, -0.06], [-0.21, -0.04, 2.81]]}, {"site": "O1", "mean": -2.4, "tensor": [[-2.44, 0.65, 0.15], [0.61, -2.67, -0.21], [-0.02, -0.08, -2.08]]}, {"site": "O2", "mean": -2.42, "tensor": [[-2.7, -0.56, 0.1], [-0.62, -2.49, 0.09], [0.01, -0.08, -2.07]]}, {"site": "O3", "mean": -2.67, "tensor": [[-2.98, 0.02, -0.07], [0.12, -2.49, 0], [0.35, 0.08, -2.54]]}], "infrared_active_frequencies_cm-1": [79, 118, 131, 151, 161, 165, 171, 171, 217, 228, 238, 239, 245, 257, 270, 290, 297, 302, 312, 325, 355, 368, 377, 387, 395, 405, 480, 550, 564, 581, 584, 601, 608], "permittivity_that_each_adds": [0.04, 0.05, 0.61, 3.82, 2.44, 0.17, 0.03, 2.19, 0.03, 0.18, 1.83, 0.13, 2.43, 0.93, 0.01, 0.14, 0.1, 0.0, 1.74, 0.29, 0.1, 0.25, 0.48, 0.51, 0.05, 0.34, 0.02, 0.0, 0.16, 0.0, 0.33, 0.0, 0.21], "other_optical_frequencies_cm-1": [53, 102, 111, 124, 134, 142, 154, 161, 173, 239, 265, 308, 326, 347, 382, 399, 414, 423, 424, 430, 490, 532, 647, 674], "highest_polar_longitudinal_frequency_cm-1": 682}, "structure": {"cell": {"a": 5.463, "b": 5.41, "c": 9.51, "beta": 123.74}, "sites": [["La", "4e", 0.2416, 0.0173, 0.7476], ["Ni", "2a", 0, 0, 0], ["Ga", "2d", 0.5, 0, 0.5], ["O", "4e", 0.1869, 0.2346, 0.4629], ["O", "4e", 0.225, 0.7259, 0.4619], ["O", "4e", 0.3274, 0.0046, 0.2606]], "relaxed_in": "r²SCAN+U (U = 2.4 eV on Ni)", "starting_structure": "a calculated one from the Alexandria database"}, "ground_state": {"method": "r²SCAN+U", "program": "dft", "energy_above_hull_meV_per_atom": 27, "magnetic_order": "ferromagnetic"}, "notes_on_the_results": {"notes": ["Of the 19.6 that the ions add to the mean permittivity, 3.82 comes from the vibration at 151 cm⁻¹ (kinetic energy 43% La, 26% O, 19% Ga and 11% Ni), 2.44 from that at 161 cm⁻¹ (38% La, 27% O, 19% Ni and 15% Ga) and 2.43 from that at 245 cm⁻¹ (56% Ga, 23% O and 21% Ni). The lowest vibration that adds 0.1 or more is at 131 cm⁻¹ (69% La and 24% Ga), and adds 0.61. The polar vibrations' mean frequency, weighted by what each adds and taken over inverse squares, is 196 cm⁻¹.", "The lowest optical vibration's kinetic energy is 70% La and 30% O, and the highest one's 100% O.", "Where the gap without exact exchange is narrow or closed, as it is here, HSE06's electronic permittivity can be far off.", "The structure's symmetry forbids piezoelectricity.", "For comparison, the crystal was relaxed again and calculated wholly in PBEsol, with a U of 6.2 eV on Ni. Its volume there is 0.6% smaller. Its gap on the k-mesh is then 0.14 eV. That gives a mean electronic permittivity of 10.29 and a static one of 30.0, with the lowest vibration at 61 cm⁻¹. That relaxation, and any run in PBEsol with phonons or Berry phases, count in this record's times, but not in its values.", "The remaining notes are on the crystal's structure and ground state.", "The gap depends on the magnetic order: on the k-points of the final runs in r²SCAN+U, an order with opposed spins at +10.4 meV per Ni has a gap about 0.4 eV wider than the given order's."]}, "run_times": {"this_property": ["r²SCAN+U finite-difference Γ-point phonons with their ground state (20 atoms, 96 k-points, spin-polarised): 13 min on 16 vCPUs (Intel Xeon).", "r²SCAN+U single point with Berry-phase polarisation, 31 runs (20 atoms, 245 k-points, spin-polarised): 44 s to 12 min each on 16 vCPUs (Intel Xeon), summing to 73 min.", "HSE06 single point (20 atoms, 36 k-points, spin-polarised): 8.6 min on 16 vCPUs (Intel Xeon).", "HSE06 DFPT permittivity and Born charges with their ground state (20 atoms, 36 k-points, further k-points of its own for the field's response, spin-polarised): 11 min on 32 vCPUs (Intel Xeon).", "PBEsol+U single point, 4 runs (20 atoms, spin-polarised): from 13 s (24 k-points, light settings) to 25 s (36 k-points) on 4 vCPUs (Intel Xeon), summing to 72 s.", "PBEsol+U single point, 2 runs (20 atoms, spin-polarised): 24 s (168 k-points) and 25 s (192 k-points) on 16 vCPUs (Intel Xeon).", "PBEsol+U search for the lowest filling of the orbitals, 2 runs (20 atoms, 12 k-points, spin-polarised, light settings): 15 to 45 s each on 4 vCPUs (Intel Xeon).", "PBEsol+U relaxation (20 atoms, 90 k-points, spin-polarised, 7 steps): 23 s on 16 vCPUs (Intel Xeon).", "PBEsol+U single point with band energies, 3 runs (20 atoms, 168 k-points, spin-polarised): from 24 s (bands at 15 k-points) to 51 s (bands at 77 k-points) on 16 vCPUs (Intel Xeon), summing to 2.0 min.", "PBEsol+U DFPT Γ-point phonons, permittivity and Born charges with their ground state (20 atoms, 168 k-points, further k-points of its own for the field's response, spin-polarised): 20 min on 16 vCPUs (Intel Xeon).", "Together these used 38 vCPU-hours."]}}